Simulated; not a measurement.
{"title": "Later ligand exchange, on amorphous SiO₂ with 4.1 OH per nm²: first MoOCl₄ binds at O–H and loses Cl as HCl; and in this step the grafted group loses Cl as HCl to another O–H", "sort": "later ligand exchange", "process": "Steps of this sort occur in a precursor's half-cycle of atomic layer deposition. These molecules and this surface are one of many combinations that were calculated for comparison, and need not be a working process.", "equation": "O–H* + O–MoOCl₃* → (O)₂MoOCl₂* + HCl", "notation": "A star marks what is bound to the surface. The atoms before a grafted atom count the surface's hydrogens that its ligands have taken, and it may be bonded to more.", "surface": "amorphous SiO₂ with 4.1 OH per nm², carrying the product of O–H* + MoOCl₄ → O–MoOCl₃* + HCl. Its Mo atom is bonded to one O and one OH of the face's own", "molecules": ["MoOCl₄, tetrachlorooxomolybdenum", "HCl, hydrogen chloride"], "series": [{"series": "on amorphous SiO₂ with 4.1 OH per nm²: first MOCl₄ binds at O–H and loses Cl as HCl; and in this step the grafted group loses Cl as HCl to another O–H", "what_changes": "the central atom M", "here": "Mo"}, {"series": "on amorphous SiO₂ with 4.1 OH per nm²: first a precursor of Mo binds at O–H and loses Cl as HCl; and in this step the grafted group loses Cl as HCl to another O–H", "what_changes": "the rest of the precursor", "here": "MoOCl₄"}], "method": {"slab": "The slab was cut from a glass that the learned potential PET-MAD-S 1.6 quenched from the melt, and that r²SCAN+rVV10 relaxed to zero stress. Its lower part is held, and the cut bonds there are capped with H or OH. That potential chose which silanols to condense, and annealed the top, and r²SCAN+rVV10 then chose among several forms. This is one patch of 1.5 nm² of one glass, whose sites differ from each other and from other patches'. It has strained small rings, and hollows about 5 Å deep. The first exchange was kept to silanols with another Si's within 3.2 Å, so that a second is in reach. For this record DFT relaxed all but the 34 held atoms of the slab's 105 (MoSi₂₉H₁₁O₆₁Cl₃), in a periodic cell of 12.05 by 12.04 Å at 91° (1.45 nm²) that is 25 Å high.", "dft": "Plane-wave PAW DFT in our DFT code, with a cutoff of 540 eV (around which the plane waves fade out), the Γ point alone, Gaussian smearing of 0.01 eV and a dipole correction. Each gas is one molecule in a box, at the same cutoff. Structures were converged on r²SCAN+rVV10's own forces, to 0.03 eV/Å unless a doubt says otherwise, by our optimiser, in which a learned potential only chooses the next point. Each energy is then a single point with a search for lower electronic states, magnetic ones included. The values in HSE06-D3(BJ), rev-vdW-DF2, RPBE and ωB97M-V are such single points on r²SCAN+rVV10's structures, and not those methods' own minima or saddles. RPBE has no dispersion term, so can put a state that dispersion binds, as it does a large adsorbed molecule, far too high.", "search": "Paths were searched with the potential PET-MAD (PET-MAD-S 1.6, learned from r²SCAN without spin), with D3(BJ) added. From 15 choices of reacting atoms it relaxed 206 poses with the bonds half made, tried to climb from 36 of them to saddles, and drove the bonds from 20 other starts, and found 44 paths, repeats included. The choices were of these sorts: at an OH bonded to one Mo and one Si, with that group's own hydrogen; at an OH bonded to one Si, with that group's own hydrogen; at an OH bonded to one Mo and one Si, with the proton of a neighbour, an OH bonded to one Si. A second learned potential made 164 further searches for saddles. The path that is given began as the second potential's proposal. 10 of the lowest paths were then tried in DFT. The record gives one that runs downhill from the gas if there is one, and otherwise the lowest, preferring those without side reactions. Each saddle has a negative curvature in DFT, and was followed down on both sides. A lower path, or another reaction altogether, may exist.", "clusters": "A value “on a cluster” is the slab's in ωB97M-V, plus the named method's less ωB97M-V's on H5Cl3MoO3Si, which is cut from each structure around the reacting atoms, with H on its 4 cut bonds. A gas is its own cluster. Those runs are our DFT code's, all-electron and scalar-relativistic, with the functionals in x2c-TZVPPall with added diffuse functions, and with no counterpoise correction. CCSD(T) is on restricted Hartree–Fock orbitals, with a frozen core and frozen natural orbitals, in x2c-TZVPPall, and MP2 adds the step to x2c-QZVPPall with diffuse functions, without extrapolating. Whatever the cluster leaves out, such as most of a molecule's binding by dispersion, stays the hybrid's. As a test of the cut, the change from r²SCAN+rVV10 to ωB97M-V in the barrier differs by 0.03 eV between cluster and slab, or 3% of that value.", "zero_point_terms": "They are harmonic, from the vibrations of 9 atoms at and around the reacting bonds, with all the others held. Each is for r²SCAN+rVV10's own states, and needn't suit a method whose value is between others.", "warnings": "The optimiser's points go through the program's interface for dynamics, which can warn of a trajectory's energy whenever the search jumps to an unrelated structure. A real change of electronic state at a given structure shows against its single point, and is then listed as a doubt."}, "known_errors": ["This sort of step missed our check against measurements. Against 4 measured apparent activation energies, of silanes with silica's OH and of water with Al–CH₃, with zero-point terms added, r²SCAN+rVV10 was off by 0.27 eV on average (31% of their mean size), and too low in 2. On the same structures the error was 0.26 eV (30%) in HSE06-D3(BJ), 0.28 eV (33%) in rev-vdW-DF2, 0.48 eV (56%) in RPBE. Of 5 differences over 0.3 eV between those cases, r²SCAN+rVV10 had the right sign in 3, and was off by 0.45 eV (55%) on average. One reference was measured in supercritical CO₂, and one is our slope through two measured rates. No barrier of a metal precursor, or on a nitride, was checked. As a rough test of energies, one molecule's ligand exchanges in r²SCAN+rVV10 released this share of a whole cycle's measured heat, which includes the film's condensation: 72% for Al₂O₃.", "In 97 random steps of this kind, searched with one potential, a second search with twice the tries found a path more than 0.1 eV lower, or one with no barrier, in 16, where barriers averaged 0.9 eV. Three slower ones hadn't ended, and neither search can find a mechanism that wasn't among its routes.", "On our structures, mostly of non-metals, VASP's single points repeated 133 of r²SCAN+rVV10's barriers to 0.008 eV on average (1% of their mean size), and 159 reaction energies to 0.012 eV (1%). A finer k-mesh moved such values by under 0.01 eV on average (under 1%), and by 0.17 eV at most.", "Energies are electronic ones, extrapolated to no smearing, with no zero-point, thermal or entropy terms and no spin–orbit coupling. They hold for this slab and coverage, and the slab's size wasn't varied for this case."], "reacting_bonds": {"site_and_mechanism": "at an OH bonded to one Mo and one Si, with that group's own hydrogen", "bonds_to_form": ["H98–Cl105"], "bonds_to_break": ["O96–H98"], "bonds_free_to_break_or_stay": ["Mo101–Cl105"]}, "outcome": "One saddle was found on the path.", "values": [{"quantity": "barrier", "definition": "The energy of the saddle less that of the surface before the step. The path itself starts 0.11 eV above the latter, and no barrier between those two was calculated.", "eV": {"r²SCAN+rVV10": 1.11, "CCSD(T) on a cluster": 1.22, "HSE06-D3(BJ)": 1.1, "rev-vdW-DF2": 1.03, "RPBE": 0.88, "ωB97M-V": 1.23}, "agreement": "The slab's 4 methods with dispersion span 0.20 eV, or 18% of r²SCAN+rVV10's value.", "zero_point_term_to_add_eV": {"r²SCAN+rVV10": -0.11}}, {"quantity": "reverse barrier", "definition": "The energy of the saddle less that of the path's end.", "eV": {"r²SCAN+rVV10": 0.7, "CCSD(T) on a cluster": 0.86, "HSE06-D3(BJ)": 0.79, "rev-vdW-DF2": 0.69, "RPBE": 0.52, "ωB97M-V": 0.85}, "agreement": "The slab's 4 methods with dispersion span 0.16 eV, or 23% of r²SCAN+rVV10's value.", "zero_point_term_to_add_eV": {"r²SCAN+rVV10": 0.0}}, {"quantity": "reaction energy", "definition": "The energy of the products apart less that of the surface before the step. It's negative where the step releases energy. The surface after was relaxed from this path's end, and may not be in its lowest form.", "eV": {"r²SCAN+rVV10": 0.7, "CCSD(T) on a cluster": 0.63, "HSE06-D3(BJ)": 0.59, "rev-vdW-DF2": 0.58, "RPBE": 0.19, "ωB97M-V": 0.62}, "agreement": "The slab's 4 methods with dispersion agree on the sign, and span 0.12 eV, or 17% of r²SCAN+rVV10's value. RPBE, without dispersion, has the same sign as r²SCAN+rVV10.", "zero_point_term_to_add_eV": {"r²SCAN+rVV10": -0.16}}, {"quantity": "reaction energy before anything leaves", "definition": "The energy of the path's end less that of the surface before the step.", "eV": {"r²SCAN+rVV10": 0.41, "CCSD(T) on a cluster": 0.36, "HSE06-D3(BJ)": 0.31, "rev-vdW-DF2": 0.34, "RPBE": 0.35, "ωB97M-V": 0.38}, "agreement": "The slab's 4 methods with dispersion agree on the sign, and span 0.10 eV, or 24% of r²SCAN+rVV10's value. RPBE, without dispersion, has the same sign as r²SCAN+rVV10.", "zero_point_term_to_add_eV": {"r²SCAN+rVV10": -0.11}}, {"quantity": "desorption energy of what leaves", "definition": "The energy of the products apart less that of the path's end. It includes the surface's relaxation afterwards, and no barrier to it was searched for.", "eV": {"r²SCAN+rVV10": 0.29, "CCSD(T) on a cluster": 0.27, "HSE06-D3(BJ)": 0.27, "rev-vdW-DF2": 0.25, "RPBE": -0.17, "ωB97M-V": 0.24}, "agreement": "The slab's 4 methods with dispersion agree on the sign, and span 0.05 eV, or 17% of r²SCAN+rVV10's value. RPBE, without dispersion, has the opposite sign to r²SCAN+rVV10.", "zero_point_term_to_add_eV": {"r²SCAN+rVV10": -0.05}}], "rate_constants": {"about": "log₁₀ of rates in s⁻¹ over one saddle at one site, by harmonic transition-state theory. Each takes its method's energies, and r²SCAN+rVV10's quantum vibrations of the atoms that the zero-point terms cover, with those under 50 cm⁻¹ raised to that. The spread is that of the methods with dispersion. It isn't the whole error, since tunnelling, other paths, anharmonic motion and the other atoms' entropy are left out. None is given where a barrier is too low for the theory, or from a molecule that the method binds by under 3kT. They haven't been checked against measurements, and aren't rates of growth or etching.", "tables": [{"of": "From the surface before the step over the saddle.", "rates": [{"celsius": 100, "log10_per_second": {"r²SCAN+rVV10": -1.2, "CCSD(T) on a cluster": -2.7, "HSE06-D3(BJ)": -1.1, "rev-vdW-DF2": -0.1, "RPBE": 2.0, "ωB97M-V": -2.8}, "spread_in_decades": 2.7}, {"celsius": 200, "log10_per_second": {"r²SCAN+rVV10": 1.7, "CCSD(T) on a cluster": 0.5, "HSE06-D3(BJ)": 1.8, "rev-vdW-DF2": 2.5, "RPBE": 4.2, "ωB97M-V": 0.4}, "spread_in_decades": 2.1}, {"celsius": 300, "log10_per_second": {"r²SCAN+rVV10": 3.6, "CCSD(T) on a cluster": 2.6, "HSE06-D3(BJ)": 3.6, "rev-vdW-DF2": 4.3, "RPBE": 5.6, "ωB97M-V": 2.5}, "spread_in_decades": 1.8}, {"celsius": 400, "log10_per_second": {"r²SCAN+rVV10": 4.9, "CCSD(T) on a cluster": 4.0, "HSE06-D3(BJ)": 4.9, "rev-vdW-DF2": 5.5, "RPBE": 6.6, "ωB97M-V": 4.0}, "spread_in_decades": 1.5}]}, {"of": "Backwards from the path's end over the saddle. The molecule can desorb instead, so this doesn't rank gases by how readily they react.", "rates": [{"celsius": 100, "log10_per_second": {"r²SCAN+rVV10": 2.1, "CCSD(T) on a cluster": -0.1, "HSE06-D3(BJ)": 0.9, "rev-vdW-DF2": 2.2, "RPBE": null, "ωB97M-V": 0.0}, "spread_in_decades": 2.3}, {"celsius": 200, "log10_per_second": {"r²SCAN+rVV10": 4.1, "CCSD(T) on a cluster": 2.3, "HSE06-D3(BJ)": 3.1, "rev-vdW-DF2": 4.1, "RPBE": null, "ωB97M-V": 2.4}, "spread_in_decades": 1.8}, {"celsius": 300, "log10_per_second": {"r²SCAN+rVV10": 5.3, "CCSD(T) on a cluster": 3.9, "HSE06-D3(BJ)": 4.5, "rev-vdW-DF2": 5.4, "RPBE": null, "ωB97M-V": 4.0}, "spread_in_decades": 1.5}, {"celsius": 400, "log10_per_second": {"r²SCAN+rVV10": 6.2, "CCSD(T) on a cluster": 5.0, "HSE06-D3(BJ)": 5.5, "rev-vdW-DF2": 6.2, "RPBE": null, "ωB97M-V": 5.0}, "spread_in_decades": 1.2}]}]}, "notes": ["A separate search over sites and conformers found no product of this equation alone that lies more than 0.05 eV below this path's."], "states": {"about": "All of these are r²SCAN+rVV10's, unless a key names another method. An atom's number is its place in the cell, and a bonded neighbour is any atom within about 1.3 times the sum of the covalent radii, which at a saddle can be a mere contact. Energies count from the surface before the step, with any arriving gas far away. An imaginary wavenumber is from DFT's curvature along a direction that the optimiser's model gave, so its size is a lower limit. Stiff vibrations are the harmonic ones above 1300 cm⁻¹, of the atoms around the reacting bonds alone. A slab's gap and edges are those of the whole thin slab at its k-points, surface states and underside included, so they aren't the material's own. Where a molecule has no bound empty level, its LUMO is a state of its box. The dipole is the whole cell's, and is positive where its positive end is on top.", "in_order": [{"state": "the surface before the step", "is": "a minimum", "energy_eV": 0.0, "lengths_Å": {"H98–Cl105": 3.62, "O96–H98": 0.98, "Mo101–Cl105": 2.43}, "stiff_vibrations_per_cm": [3517], "bonded_neighbours_Å": {"O96": "H98 0.98, Si72 1.65, Mo101 2.38", "H98": "O96 0.98", "Mo101": "O102 1.65, O97 1.87, O96 2.38, Cl103 2.28, Cl104 2.29, Cl105 2.43", "Cl105": "Mo101 2.43"}, "bader_charges_e": {"O96": -1.46, "H98": 0.64, "Mo101": 2.58, "Cl105": -0.58}, "gap_eV": {"r²SCAN+rVV10": 2.17, "HSE06-D3(BJ)": 3.04}, "band_edges_from_the_vacuum_eV": {"r²SCAN+rVV10": {"highest_filled": -8.22, "lowest_empty": -6.05}, "HSE06-D3(BJ)": {"highest_filled": -8.84, "lowest_empty": -5.8}}, "dipole_e_Å": -0.89}, {"state": "the path's start", "is": "a minimum", "energy_eV": 0.11, "lengths_Å": {"H98–Cl105": 2.57, "O96–H98": 0.98, "Mo101–Cl105": 2.37}}, {"state": "the saddle", "is": "a saddle", "energy_eV": 1.11, "lengths_Å": {"H98–Cl105": 1.68, "O96–H98": 1.11, "Mo101–Cl105": 3.35}, "angles_deg": {"O96–H98–Cl105": 162, "Mo101–Cl105–H98": 46}, "imaginary_wavenumber_per_cm": 53, "stiff_vibrations_per_cm": [1581], "bonded_neighbours_Å": {"O96": "H98 1.11, Si72 1.67, Mo101 2.12", "H98": "O96 1.11, Cl105 1.68", "Mo101": "O102 1.65, O97 1.82, O96 2.12, Cl103 2.22, Cl104 2.32", "Cl105": "H98 1.68"}, "bader_charges_e": {"O96": -1.44, "H98": 0.58, "Mo101": 2.59, "Cl105": -0.67}, "gap_eV": {"r²SCAN+rVV10": 1.47, "HSE06-D3(BJ)": 2.33}, "dipole_e_Å": -0.54}, {"state": "the path's end", "is": "a minimum", "energy_eV": 0.41, "lengths_Å": {"H98–Cl105": 1.3, "O96–H98": 1.99, "Mo101–Cl105": 4.13}, "stiff_vibrations_per_cm": [2697], "bonded_neighbours_Å": {"O96": "Si72 1.63, Mo101 1.91", "H98": "Cl105 1.30", "Mo101": "O102 1.65, O97 1.86, O96 1.91, Cl103 2.28, Cl104 2.35", "Cl105": "H98 1.30"}, "bader_charges_e": {"O96": -1.38, "H98": 0.36, "Mo101": 2.63, "Cl105": -0.35}, "gap_eV": {"r²SCAN+rVV10": 2.42, "HSE06-D3(BJ)": 3.33}, "dipole_e_Å": -0.48}, {"state": "the surface after the step", "is": "a minimum", "bonded_neighbours_Å": {"O96": "Si72 1.63, Mo101 1.87", "Mo101": "O102 1.66, O97 1.86, O96 1.87, Cl103 2.30, Cl104 2.37"}, "bader_charges_e": {"O96": -1.33, "Mo101": 2.65}, "gap_eV": {"r²SCAN+rVV10": 2.46, "HSE06-D3(BJ)": 3.39}, "band_edges_from_the_vacuum_eV": {"r²SCAN+rVV10": {"highest_filled": -8.03, "lowest_empty": -5.57}, "HSE06-D3(BJ)": {"highest_filled": -8.68, "lowest_empty": -5.29}}, "dipole_e_Å": -0.48}, {"state": "the leaving gas", "is": "a molecule of HCl", "lengths_Å": {"H98–Cl105": 1.28}, "stiff_vibrations_per_cm": [2971], "bonded_neighbours_Å": {"H98": "Cl105 1.28", "Cl105": "H98 1.28"}, "bader_charges_e": {"H98": 0.29, "Cl105": -0.29}, "homo_lumo_gap_eV": {"r²SCAN+rVV10": 7.77, "HSE06-D3(BJ)": 8.29}}]}, "structures": {"about": "Positions in Å of the reacting groups and the atoms that hold them, with the vacuum along +z. The slab is periodic in its plane, so two bonded atoms may be printed a cell apart. The minima and saddles are r²SCAN+rVV10's.", "the path's start": "Si72 8.28 6.39 14.67; O96 8.42 4.99 15.53; O97 7.19 2.66 16.21; H98 9.36 4.76 15.69; Mo101 7.27 4.02 17.45; O102 6.60 3.33 18.80; Cl103 5.42 5.00 16.50; Cl104 7.83 6.11 18.34; Cl105 9.52 3.40 17.86", "the saddle": "Si72 8.27 6.37 14.76; O96 7.86 5.08 15.72; O97 6.95 2.76 16.10; H98 8.73 4.53 16.13; Mo101 6.43 4.23 17.04; O102 6.62 3.64 18.57; Cl103 4.27 4.09 16.53; Cl104 6.27 6.43 17.76; Cl105 9.73 3.63 17.13", "the path's end": "Si72 8.24 6.44 14.73; O96 7.59 5.27 15.67; O97 6.97 2.82 16.08; H98 8.94 4.35 16.80; Mo101 5.95 4.38 16.10; O102 5.72 4.69 17.71; Cl103 4.10 3.22 15.46; Cl104 4.91 6.21 15.06; Cl105 9.73 3.78 17.66"}, "run_times": ["search for the lowest product with the learned potential PET-MAD and D3(BJ), 2 runs (105 to 107 atoms): 671 to 1,090 s each on 16 vCPUs (AMD EPYC).", "first guesses at the step's saddles with the learned potential PET-MAD and D3(BJ), 2 runs (105 to 107 atoms): 513 to 936 s each on 16 vCPUs (AMD EPYC).", "relaxations with a learned potential, and not DFT, 2 runs (103 to 105 atoms): 20 to 49 s each on one shared H100.", "checks of the proposed structures with the learned potential PET-MAD and D3(BJ), 3 runs (105 to 107 atoms): 27 to 130 s each on 8 vCPUs (AMD EPYC).", "r²SCAN+rVV10 relaxation in our DFT code, with the learned potential PET-MAD choosing the steps, 11 runs (101 to 105 atoms): 40 to 127 s each on 16 vCPUs (AMD EPYC, Intel Xeon).", "r²SCAN+rVV10 single point in our DFT code, with a search for lower electronic states, 15 runs (101 to 105 atoms): 40 to 133 s each on 16 vCPUs (AMD EPYC, Intel Xeon).", "r²SCAN+rVV10 relaxation of a molecule in our DFT code, with the learned potential PET-MAD choosing the steps, 2 runs (2 to 6 atoms): 9 to 42 s each on 8 vCPUs (AMD EPYC, Intel Xeon).", "r²SCAN+rVV10 single point of a molecule in our DFT code, with a search for lower electronic states, 2 runs (2 to 6 atoms): 12 to 60 s each on 8 vCPUs (AMD EPYC).", "search for the step's paths with the learned potential PET-MAD and D3(BJ) (105 atoms): 3,569 s on 16 vCPUs (Intel Xeon).", "searches for saddles and their ends with a learned potential, and not DFT, 3 runs (105 atoms): 20 to 225 s each on one shared H100.", "turning groups about their bonds, with no energies: 3 s on 4 vCPUs (AMD EPYC).", "r²SCAN+rVV10 search for saddles and their ends in our DFT code, with the learned potential PET-MAD choosing the steps (105 atoms): 1,512 s on 16 vCPUs (AMD EPYC).", "rev-vdW-DF2 single point of a molecule in our DFT code, with a search for lower electronic states (2 atoms): 10 s on 8 vCPUs (AMD EPYC).", "RPBE single point of a molecule in our DFT code, with a search for lower electronic states (2 atoms): 5 s on 8 vCPUs (AMD EPYC).", "HSE06-D3(BJ) single point of a molecule in our DFT code, with a search for lower electronic states (2 atoms): 9 s on 8 vCPUs (AMD EPYC).", "ωB97M-V single point of a molecule in our DFT code, with a search for lower electronic states (2 atoms): 25 s on 8 vCPUs (AMD EPYC).", "rev-vdW-DF2 single point in our DFT code, with a search for lower electronic states (105 atoms): 49 s on 16 vCPUs (AMD EPYC).", "RPBE single point in our DFT code, with a search for lower electronic states (105 atoms): 28 s on 16 vCPUs (AMD EPYC).", "HSE06-D3(BJ) single point in our DFT code, with a search for lower electronic states (105 atoms): 13 s on one H200.", "ωB97M-V single point in our DFT code, with a search for lower electronic states (105 atoms): 31 s on one H200.", "rev-vdW-DF2 single points on 3 structures in our DFT code, with a search for lower electronic states (105 atoms): 179 s on 16 vCPUs (AMD EPYC).", "RPBE single points on 3 structures in our DFT code, with a search for lower electronic states (105 atoms): 63 s on 16 vCPUs (AMD EPYC).", "HSE06-D3(BJ) single points on 3 structures in our DFT code, with a search for lower electronic states (105 atoms): 38 s on one H200.", "ωB97M-V single points on 3 structures in our DFT code, with a search for lower electronic states (105 atoms): 76 s on one H200.", "r²SCAN+rVV10 force constants by finite differences in our DFT code, 4 runs (103 to 105 atoms): 240 to 490 s each on 16 vCPUs (AMD EPYC).", "r²SCAN+rVV10 force constants by finite differences in our DFT code (2 atoms): 22 s on 8 vCPUs (AMD EPYC).", "single points of a molecule or a capped cluster in HSE06-D3(BJ), ωB97M-V, r²SCAN+rVV10, in a triple-zeta basis, in our DFT code, 5 runs (2 to 13 atoms): 3 to 19 s each on 8 vCPUs (AMD EPYC).", "CCSD(T) of a molecule or a capped cluster in a triple-zeta basis, with MP2 in a quadruple-zeta one, in our DFT code, 4 runs (11 to 13 atoms): 62 to 113 s each on 16 vCPUs (AMD EPYC).", "CCSD(T) of a molecule or a capped cluster in a triple-zeta basis, with MP2 in a quadruple-zeta one, in our DFT code (2 atoms): 3 s on 8 vCPUs (AMD EPYC)."]}